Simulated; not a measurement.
{"formula": "AuAsO2", "space_group": "C2", "property": "refractive index and optical absorption", "method": {"name": "r²SCAN+rVV10 by independent particles, moved to HSE06's gap, without excitons, local fields, phonons or spin–orbit coupling", "program": "dft", "known_error": "In our tests on 54 crystals with direct gaps over 1.2 eV, it missed the refractive index measured below the gap by 3% on average, while Abbe numbers were about a quarter too high, and absorption near the edge was often only half the measured."}, "notes": ["If p, d or f levels of Au form a band edge, spin–orbit coupling mixes them, which can shrink the spread between polarisations.", "The onsets share the error of HSE06's gap. In our tests on 150 semiconductors to which it gave 1 to 4 eV, HSE06 missed the measured gap by 0.3 eV on average, and was up to about 1 eV too narrow in ionic ones.", "The remaining notes are on the crystal's structure and ground state.", "In our tests on compounds of Rh, Ir, Pd, Pt or Au with oxygen or a halogen, the gap in r²SCAN+rVV10 was typically 30 to 50% narrower than HSE06's, which may itself be too wide.", "With spin–orbit coupling a gap in r²SCAN+rVV10 is usually too narrow, so it needn't be nearer the real one than the gap without."], "caution": "Some of these results are doubtful; see the notes after them.", "values": {"refractive_index_at_long_wavelengths": 2.3, "electronic_permittivity": 5.27, "refractive_index_at_589_nm": 2.55, "refractive_index_at_589_nm_by_polarisation": {"along b": 2.08, "nearly perpendicular to the bc plane": 2.38, "at 6° from c": 3.08}, "birefringence_at_long_wavelengths": 0.539, "birefringence_at_589_nm": 0.998, "abbe_number": null, "onset_of_direct_absorption_at_1_per_μm_eV": 2.33, "onset_above_band_gap_eV": 0.0, "onset_of_direct_absorption_at_10_per_μm_eV": 2.62, "direct_absorption_at_589_nm_per_μm": 0, "efficiency_of_an_ideal_solar_cell_0.5_μm_thick_by_direct_absorption_percent": 15.7}, "structure": {"cell": {"a": 9.937, "b": 4.522, "c": 6.137, "beta": 93.74}, "sites": [["Au", "4c", 0.0062, 0, 0.2652], ["As", "4c", 0.2043, 0.1966, 0.8267], ["O", "4c", 0.1754, 0.4722, 0.0259], ["O", "4c", 0.1978, 0.8565, 0.3525]], "relaxed_in": "r²SCAN+rVV10", "starting_structure": "a calculated one from the Alexandria database"}, "ground_state": {"method": "r²SCAN+rVV10", "program": "dft", "energy_above_hull_meV_per_atom": 155, "magnetic_order": "none"}, "notes_on_the_results": {"notes": ["Every transition is moved up by 0.52 eV, which makes the least direct gap 2.33 eV, as in HSE06. That is also its band gap.", "The transition across r²SCAN+rVV10's least direct gap, at Γ, is allowed: its Kane energy 2|p|²/m is 5.20 eV, as a mean over polarisations.", "Some polarisation reaches 1 per μm at 2.33 eV, and at 3.60 eV all of them do, a spread of 1.27 eV. The first polarisation lies at 5° from c and the last along b, 90° apart.", "Up to 9 eV, the mean ε₂, smoothed by 0.1 eV, has peaks of 3.6 at 3.7 eV and 5.7 at 5.6 eV.", "The mean index rises by 0.2854 from 656 to 486 nm, for an Abbe number of 5.4, which doesn't count, since the crystal absorbs at or near those wavelengths.", "Sunlight (AM1.5G) offers 8.5 mA/cm² above the band gap of 2.33 eV, of which a film 500 nm thick on a mirror, with no reflection at its front, absorbs 8.4. With only the radiative loss of a perfect absorber with that gap, a film's efficiency would be 15.7%.", "Spin–orbit coupling, which is left out, narrows the least direct gap by 0.16 eV, and may move the onsets by as much."]}, "run_times": {"this_property": ["HSE06 single point with band energies (8 atoms, 75 k-points, bands at 4 k-points): 20 s on 16 vCPUs (AMD EPYC).", "r²SCAN+rVV10 single point with independent-particle optics (8 atoms, 120 k-points, 60-point k-mesh for the optics, 75 bands, k·p interpolation between the k-points): 40 s on 4 vCPUs (AMD EPYC).", "r²SCAN+rVV10 single point with independent-particle optics (8 atoms, 120 k-points, 1 k-point for the optics, 13 empty bands): 30 s on 4 vCPUs (AMD EPYC).", "Together these used 10 vCPU-minutes."]}}